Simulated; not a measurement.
{"formula": "AuCl", "space_group": "I4_1/amd", "property": "point defect", "of": {"defect": "Ba on Au's site"}, "method": {"name": "r²SCAN+rVV10 supercell at one k-point, searched from several starting structures in PBEsol, corrected for its size, and set against HSE06's band edges", "program": "VASP 6.6.1, with our DFT code for the band edges and the permittivity, and pydefect 0.10.1 for the correction"}, "notes": ["Charges from +1 to −1 were calculated, in a supercell of 48 atoms whose images lie 10.9 Å apart. There, at one mean-value k-point, away from Γ, VASP relaxed nine defect structures with PBEsol, and then, with r²SCAN+rVV10, the best at each charge that the defect held. A relaxation stops, often at its first step in the second functional, once it is predicted to gain under 4 meV more in the first or 8 meV in the second, and that gain is counted. One that runs out of steps may have up to 50 meV left. The size correction (after Kumagai and Oba) uses a static permittivity of 5.6 to 5.7 by axis.", "The band edges are HSE06's, by our DFT code, 2.1 eV apart. Aligned by the mean electrostatic potential, HSE06's valence-band top lies 0.41 eV below r²SCAN+rVV10's, and its conduction-band bottom 0.01 eV below r²SCAN+rVV10's, whose gap is 1.75 eV with the supercell's settings. These values leave out spin–orbit coupling, which narrows the ground state's gap by 0.36 eV. Unless it is said below, a deep level stays put while those edges move, so its depth changes by that edge's shift.", "The remaining notes are on the crystal's structure and ground state.", "In our tests on compounds of Rh, Ir, Pd, Pt or Au with oxygen or a halogen, the gap in r²SCAN+rVV10 was typically 30 to 50% narrower than HSE06's, which may itself be too wide.", "With spin–orbit coupling a gap in r²SCAN+rVV10 is usually too narrow, so it needn't be nearer the real one than the gap without."], "caution": "Some of these results are doubtful; see the notes after them.", "values": {"stable_charges": null, "transition_levels": null, "formation_energy_with_fermi_level_at_valence_band_top_eV": null, "formation_energy_with_fermi_level_in_mid_gap_eV": null}, "structure": {"origin_choice": 2, "cell": {"a": 6.723, "c": 8.588}, "sites": [["Au", "8c", 0, 0, 0], ["Cl", "8e", 0, 0.25, 0.1844]], "relaxed_in": "r²SCAN+rVV10", "starting_structure": "a calculated one from the Materials Project"}, "ground_state": {"method": "r²SCAN+rVV10", "program": "our DFT code", "energy_above_hull_meV_per_atom": 9, "magnetic_order": "none"}, "notes_on_the_results": {"notes": ["The defect's levels aren't settled, since at a charge of −1 the whole cell rearranged. Started from the same rearrangement, the perfect supercell gains nothing that matters in PBEsol, so the rearrangement is the defect's own, and reaches too far for this cell.", "The study goes on without counting those runs of the defect, so none of the numbers below is settled. That leaves no calculated state at a charge of −1, though one there may be stable. It may lie far lower, so any formation energy below may be far too high, and any charge beyond those that were calculated is a guess. As the Fermi level rises through the gap, the defect's charge goes from +1 to 0. (+1/0) lies 1.26 eV above the valence-band top and 0.89 eV below the conduction-band bottom. A missing state could only deepen the donor level.", "At a charge of +1, it has 5 Cl at 2.94 to 3.40 Å and 2 Au at 3.27 to 3.31 Å, where Au had 2 Cl at 2.31 Å and 2 Au at 3.20 Å, and lies 1.4 Å off the site. At a charge of 0, with one unpaired electron and 69% of the atoms' spin on three Au and two Cl, it has 6 Cl at 3.00 to 3.51 Å and 4 Au at 3.25 to 3.57 Å, where Au had 2 Cl at 2.31 Å and 3 Au at 3.20 to 3.36 Å, and lies 2.1 Å off the site, and one Cl atom has moved 1.1 Å away from the defect's site.", "Formation energy, not settled: 3.20 eV with the Fermi level in mid-gap (2.12 eV at the valence-band top and 3.38 eV at the conduction-band bottom), with chemical potentials, counted from the elements at 0 K, of −7.83 eV for Ba and 0.00 eV for Au, in equilibrium with elemental Au, solid AuCl₂ from the Materials Project and solid BaCl₂ from the Materials Project. By these energies the crystal can't form from Cl₂ at 1000 K and 1 bar (−1.20 eV for Cl), so, of the growths that its competing phases allow, the one that needs the least of that gas is taken, whether or not it is the best. These energies put the crystal 9 meV per atom above its competing phases of other formulas, which is within the functional's error, so it is taken as level with them, which narrows the chemical potentials' range or fixes them.", "At a charge of 0 the defect can capture a hole from the valence-band top, which frees 1.26 eV. Its luminescence isn't settled, since its levels aren't, so these numbers are only for information. The atoms then move, by 25.9 amu^½ Å in mass-weighted distance, and give 0.68 eV to phonons, so the emission peaks at 0.58 eV. By the forces that set off that motion, the phonons' mean energy is 12 meV, and so the Huang–Rhys factor is 56. That makes the band 0.21 eV wide at half its height in the cold, and 0.44 eV at 300 K. The two states' parabolas cross 0.13 eV up, which is the classical barrier to capture without light. Any error in HSE06's gap passes into these energies.", "At a charge of 0 and −1 at least one starting structure didn't settle, or rearranged the whole cell, and is left out.", "These further numbers aren't settled. A state at a charge of −1 isn't counted, since the whole cell rearranged. If it is counted, then by r²SCAN+rVV10's own states, at +1, 0 and −1, (+1/−1) lies 0.93 eV below the conduction-band bottom.", "At a charge of 0 it has moved so far that it is really an interstitial beside a vacancy. Only the nearest neighbours are listed, so longer bonds may be left out."], "on_the_method": {"known_error": "Twenty donors' levels were 0.15 eV from measured ones on average, but the seven deeper than 0.1 eV were 0.4 off and the worst 1.4; formation energies were 0.5 eV off for Schottky and Frenkel pairs, nearly all in halides, and a like calculation of neutral oxygen vacancies was 0.8 eV off."}}, "run_times": {"this_property": ["Our DFT code, r²SCAN single point, 2 runs (8 atoms): 6 s (75 k-points) and 8 s (192 k-points) on 4 vCPUs (AMD EPYC).", "Our DFT code, r²SCAN single point with band energies, 2 runs (8 atoms, 75 k-points): 6 s (bands at 3 k-points) and 9 s (bands at 59 k-points) on 4 vCPUs (AMD EPYC).", "Our DFT code, HSE06 single point with band energies (8 atoms, 75 k-points, bands at 1 k-point): 33 s on 16 vCPUs (AMD EPYC).", "Our DFT code, r²SCAN single point with band energies (8 atoms, 5×5×5 k-mesh, bands at 4 k-points): 6 s on 4 vCPUs (AMD EPYC).", "Our DFT code, r²SCAN DFPT Γ-point phonons, permittivity and Born charges with their ground state (8 atoms, 72 k-points, 6×6×6 k-mesh for the density and further k-points of its own for the field's response): 42 s on 16 vCPUs (AMD EPYC).", "pydefect, finite-size charge corrections, 11 runs: 2 to 3 s each on 4 vCPUs, summing to 27 s.", "Its runs, timed or not, include those on the perfect crystal, and any on an element, but not those behind its hull of competing phases."]}}